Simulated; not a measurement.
{"material": "amorphous Hf₂Nd₂O₇ on Si", "family": "amorphous insulators on silicon, germanium and other cubic channels", "design": {"channel": "Si", "host": "Hf", "guest": "Nd", "share": 0.5, "nitrogen": 0}, "what": "one periodic stack of amorphous Hf₂Nd₂O₇ and Si(001), with two interfaces", "formula": "Hf20Nd20O86Si88", "method": "A stack is periodic, with two abrupt interfaces on Si(001), and has no native oxide, interlayer, hydrogen or fixed charge. The insulator has just enough extra anions to take the electrons of the faces' cut bonds. The insulator was melted and quenched between the faces by the learned potential PET-MAD, with every mass set to 25 u, under restraints that keep the channel whole, its back bonds free of anions, the anions apart and the film unpolarised. Then r²SCAN relaxed it for up to about eight steps at one k-point, with the channel's inner planes held, and lined up the two sides by the potentials at their atoms. The insulator's edges are medians over 6 cells of the glass alone, which PET-MAD quenched and r²SCAN relaxed. They are from PBE0 with 1/ε∞ of exact exchange, in one snapshot of PET-MAD's zero-point and 300 K vibrations. The channel's edges are HSE06's at r²SCAN's lattice, with the valence edge raised as spin–orbit coupling raises r²SCAN's. The code is our DFT code, but for the channel's lattice and spin–orbit shift and the glass's ε∞, which are VASP's.", "check_against_measurements": {"summary": "This method failed its check, against internal photoemission from one group on 12 channels and photoemission from seven groups on silicon. Between channels, a change in the insulator's conduction edge over the channel's valence edge was 0.68 eV off (root mean square), where 0.5 was allowed and predicting no change gives 0.70. A change of insulator was 0.69 eV off for electrons, against 0.64, and 0.87 for holes, against 0.92. Without silica, both were about twice as far off as predicting no change. Against internal photoemission, the conduction edges of insulators other than silica lay 0.5 eV too low on silicon, on average, and 0.5 eV too high on germanium. Barriers for holes were 0.7 eV too high on average, and Al₂O₃'s and HfO₂'s on silicon 0.9 to 2.3 eV too high. Nine of the alloy channels weren't compared, SiGe among them. The channel's gap, which the barrier for electrons subtracts, is unchecked, as are the density, the permittivity and the bonds.", "properties": {}}, "known_limit": "Where our DFT code holds a lanthanide's 4f shell in the core, it uses pslibrary's PAW files with an added f projector. That projector was set by agreement with VASP, so a repeat in VASP isn't wholly independent.", "caveats": ["The potential feels no long-range field, and it sets where the ions near the interface end up, and so the interface's dipole. Melting eight pairs again in r²SCAN moved their mean barriers by up to 0.7 eV, and the standard errors leave that out.", "A stack has a gap if r²SCAN gives it over 0.3 eV at its one k-point. The others are averaged in, and the mean is unsound if they are the majority.", "The learned potential treated Nd as La. DFT has Nd with its 4f shell in the core, so the edges leave out any 4f levels.", "By our own rule, a cell is partly crystallised if its cations' strongest Bragg peak is over half a perfect crystal's. Glassy ones have 0.15 to 0.4 of it, and some lie between.", "The hybrid's gaps of these glasses can miss those of real films by about 2 eV either way. Silica's is 9.9 eV against a measured 8.9 (Afanas'ev and Stesmans, 2000)."], "against_photoemission": "This very pair wasn't compared. In the check's Al₂Hf₂O₇ on Si, the insulator's conduction edge over the channel's valence edge is 0.76 eV below one group's measured value, and the barrier for holes is 1.77 eV above one group's measured value. In the check's HfO₂ on Si, the insulator's conduction edge over the channel's valence edge is 0.65 eV below the median of 3 series of measurements (whose values span 0.1 eV), and the barrier for holes is 1.12 eV above the median of 6 series of measurements (whose values span 0.6 eV). In the check's Hf₀.₇Si₀.₃O₂ on Si, the insulator's conduction edge over the channel's valence edge is 0.37 eV below the median of 2 series of measurements (whose values span 0.5 eV), and the barrier for holes is 1.20 eV above the median of 2 series of measurements (whose values span 0.6 eV). In the check's Hf₀.₉Si₀.₁O₂ on Si, the insulator's conduction edge over the channel's valence edge is 0.25 eV below one group's measured value, and the barrier for holes is 0.63 eV above one group's measured value. This design may miss by another amount.", "this_stack": {"electron_barrier_ev": 1.21, "hole_barrier_ev": 3.323, "r2scan_gap_at_one_k_point_ev": 1.095}, "mean_of_all_stacks": {"electron_barrier_ev": 1.567, "hole_barrier_ev": 2.965, "percent_with_a_gap": 100.0}, "partly_crystallised": false, "strongest_bragg_peak_of_the_cations": 0.231, "mean_atom_of_the_channel_faces": {"bonds_to_insulator_anions": 2.0, "bonds_to_insulator_cations": 0.0, "bonds_along_the_face": 0.0, "share_with_under_four_bonds": 0.0}, "largest_force_left_ev_angstrom": 0.345, "quench_ps": 13.8, "structure_from_learned_potential": {"lattice_angstrom": [[10.88, 0.0, 0.0], [0.0, 10.88, 0.0], [0.0, 0.0, 31.816]], "sites_fractional": [["Si", 0.0103, 0.015, 0.4304], ["Si", 0.2205, 0.2199, 0.4302], ["Si", 0.9776, 0.4711, 0.4298], ["Si", 0.2635, 0.762, 0.4206], ["Si", 0.4742, 0.9776, 0.4241], ["Si", 0.7702, 0.264, 0.4311], ["Si", 0.52, 0.5156, 0.4279], ["Si", 0.7262, 0.7221, 0.4348], ["Si", 0.1188, 0.3657, 0.3864], ["Si", 0.3683, 0.1249, 0.3848], ["Si", 0.1161, 0.8755, 0.3843], ["Si", 0.3772, 0.6172, 0.3834], ["Si", 0.6289, 0.3726, 0.3867], ["Si", 0.875, 0.125, 0.3863], ["Si", 0.6289, 0.8694, 0.3879], ["Si", 0.87, 0.6195, 0.3888], ["Si", 0.9971, 0.2468, 0.3416], ["Si", 0.2462, 0.998, 0.3416], ["Si", 0.9934, 0.7453, 0.3435], ["Si", 0.2455, 0.4935, 0.3431], ["Si", 0.4994, 0.2503, 0.3434], ["Si", 0.7494, 0.9985, 0.3439], ["Si", 0.5015, 0.7493, 0.3423], ["Si", 0.7491, 0.4992, 0.3427], ["Si", 0.125, 0.125, 0.2992], ["Si", 0.375, 0.375, 0.2992], ["Si", 0.125, 0.625, 0.2992], ["Si", 0.375, 0.875, 0.2992], ["Si", 0.625, 0.125, 0.2992], ["Si", 0.875, 0.375, 0.2992], ["Si", 0.625, 0.625, 0.2992], ["Si", 0.875, 0.875, 0.2992], ["Si", 0.0, 0.0, 0.2565], ["Si", 0.25, 0.25, 0.2565], ["Si", 0.0, 0.5, 0.2565], ["Si", 0.25, 0.75, 0.2565], ["Si", 0.5, 0.0, 0.2565], ["Si", 0.75, 0.25, 0.2565], ["Si", 0.5, 0.5, 0.2565], ["Si", 0.75, 0.75, 0.2565], ["Si", 0.125, 0.375, 0.2137], ["Si", 0.375, 0.125, 0.2137], ["Si", 0.125, 0.875, 0.2137], ["Si", 0.375, 0.625, 0.2137], ["Si", 0.625, 0.375, 0.2137], ["Si", 0.875, 0.125, 0.2137], ["Si", 0.625, 0.875, 0.2137], ["Si", 0.875, 0.625, 0.2137], ["Si", 0.0, 0.25, 0.171], ["Si", 0.25, 0.0, 0.171], ["Si", 0.0, 0.75, 0.171], ["Si", 0.25, 0.5, 0.171], ["Si", 0.5, 0.25, 0.171], ["Si", 0.75, 0.0, 0.171], ["Si", 0.5, 0.75, 0.171], ["Si", 0.75, 0.5, 0.171], ["Si", 0.125, 0.125, 0.1282], ["Si", 0.375, 0.375, 0.1282], ["Si", 0.125, 0.625, 0.1282], ["Si", 0.375, 0.875, 0.1282], ["Si", 0.625, 0.125, 0.1282], ["Si", 0.875, 0.375, 0.1282], ["Si", 0.625, 0.625, 0.1282], ["Si", 0.875, 0.875, 0.1282], ["Si", 0.0052, 0.9992, 0.0847], ["Si", 0.2525, 0.2463, 0.0843], ["Si", 0.0042, 0.4984, 0.0849], ["Si", 0.2545, 0.7434, 0.0841], ["Si", 0.5013, 0.0021, 0.0855], ["Si", 0.7542, 0.2443, 0.0853], ["Si", 0.5023, 0.501, 0.0845], ["Si", 0.7525, 0.7445, 0.0853], ["Si", 0.1331, 0.3767, 0.0419], ["Si", 0.3814, 0.1256, 0.04], ["Si", 0.1308, 0.8707, 0.0421], ["Si", 0.3804, 0.6213, 0.0383], ["Si", 0.6298, 0.3714, 0.0438], ["Si", 0.8834, 0.1251, 0.0409], ["Si", 0.6303, 0.8769, 0.0451], ["Si", 0.8779, 0.6187, 0.0411], ["Si", 0.9953, 0.2698, 0.9988], ["Si", 0.2766, 0.9744, 0.9996], ["Si", 0.9844, 0.7657, 0.0004], ["Si", 0.2746, 0.4733, 0.9953], ["Si", 0.4926, 0.2729, 0.9983], ["Si", 0.7756, 0.9747, 0.0019], ["Si", 0.4926, 0.7751, 0.0011], ["Si", 0.7741, 0.4671, 0.0006], ["O", 0.7988, 0.6582, 0.8956], ["Nd", 0.2927, 0.751, 0.6905], ["Nd", 0.2619, 0.4952, 0.5063], ["O", 0.2279, 0.9613, 0.6891], ["Hf", 0.3089, 0.9381, 0.8144], ["O", 0.9441, 0.7675, 0.8126], ["O", 0.638, 0.0918, 0.741], ["O", 0.4297, 0.3354, 0.6757], ["O", 0.2854, 0.5748, 0.7345], ["O", 0.7614, 0.0751, 0.6554], ["O", 0.5288, 0.4975, 0.7292], ["O", 0.0709, 0.7807, 0.7273], ["O", 0.7804, 0.7954, 0.6837], ["Hf", 0.5935, 0.4158, 0.6649], ["Hf", 0.2858, 0.2609, 0.8231], ["O", 0.9062, 0.2373, 0.5934], ["Nd", 0.0168, 0.746, 0.5002], ["O", 0.5637, 0.7395, 0.9575], ["Nd", 0.5883, 0.1998, 0.8076], ["Nd", 0.1282, 0.6634, 0.7996], ["O", 0.9834, 0.2035, 0.6901], ["Nd", 0.752, 0.1767, 0.9153], ["O", 0.4664, 0.4525, 0.4699], ["O", 0.2325, 0.1191, 0.867], ["O", 0.339, 0.1016, 0.789], ["O", 0.2183, 0.7184, 0.4671], ["O", 0.8746, 0.9948, 0.7375], ["Hf", 0.0767, 0.2061, 0.8911], ["O", 0.5186, 0.7768, 0.7115], ["O", 0.9921, 0.9293, 0.6501], ["Hf", 0.0488, 0.9509, 0.7099], ["Hf", 0.0763, 0.2379, 0.7486], ["Hf", 0.0368, 0.2819, 0.6321], ["O", 0.7163, 0.5047, 0.9553], ["O", 0.6138, 0.6244, 0.4456], ["O", 0.9706, 0.4588, 0.6449], ["O", 0.5063, 0.0219, 0.472], ["O", 0.6444, 0.3107, 0.618], ["O", 0.9413, 0.9551, 0.4702], ["Hf", 0.7971, 0.1593, 0.7123], ["Nd", 0.4641, 0.6472, 0.7832], ["Hf", 0.3396, 0.4013, 0.7304], ["O", 0.1477, 0.6693, 0.6455], ["O", 0.1669, 0.1552, 0.619], ["O", 0.1443, 0.6438, 0.88], ["Nd", 0.9403, 0.6298, 0.6903], ["Nd", 0.6904, 0.8822, 0.7498], ["Hf", 0.4976, 0.9588, 0.5971], ["O", 0.4396, 0.2556, 0.8576], ["O", 0.0567, 0.2261, 0.9549], ["O", 0.9244, 0.3229, 0.889], ["O", 0.2147, 0.5158, 0.9511], ["O", 0.7867, 0.1803, 0.8414], ["O", 0.0312, 0.7255, 0.9541], ["O", 0.7075, 0.325, 0.7078], ["O", 0.912, 0.5216, 0.8376], ["Nd", 0.1349, 0.8682, 0.9065], ["Nd", 0.9487, 0.9994, 0.8169], ["O", 0.7715, 0.766, 0.4814], ["O", 0.7276, 0.0184, 0.9569], ["Nd", 0.352, 0.2554, 0.6051], ["O", 0.3915, 0.6556, 0.5326], ["O", 0.1426, 0.8854, 0.8347], ["O", 0.9114, 0.7073, 0.6064], ["O", 0.5074, 0.9023, 0.7988], ["Nd", 0.9723, 0.5389, 0.9127], ["O", 0.8906, 0.2467, 0.7638], ["Hf", 0.7251, 0.48, 0.7483], ["Nd", 0.719, 0.9815, 0.5056], ["Nd", 0.3853, 0.1049, 0.7077], ["Hf", 0.5765, 0.8885, 0.855], ["O", 0.1228, 0.1103, 0.4437], ["O", 0.5953, 0.7026, 0.8588], ["O", 0.2278, 0.2561, 0.7077], ["O", 0.9041, 0.5114, 0.7474], ["O", 0.8801, 0.8707, 0.9927], ["O", 0.5553, 0.2244, 0.9551], ["Nd", 0.5695, 0.653, 0.5561], ["Nd", 0.1784, 0.9463, 0.6052], ["O", 0.3572, 0.0342, 0.5649], ["O", 0.5957, 0.0584, 0.8785], ["O", 0.3235, 0.5638, 0.8283], ["O", 0.7076, 0.3875, 0.8027], ["O", 0.5415, 0.5714, 0.6302], ["O", 0.0456, 0.5322, 0.4692], ["Hf", 0.7997, 0.68, 0.832], ["O", 0.7441, 0.8818, 0.8263], ["O", 0.3861, 0.8743, 0.987], ["O", 0.8722, 0.3695, 0.445], ["O", 0.2995, 0.7945, 0.7756], ["O", 0.3788, 0.366, 0.9851], ["O", 0.049, 0.2269, 0.8236], ["O", 0.8148, 0.9816, 0.5746], ["O", 0.5491, 0.8566, 0.5412], ["Hf", 0.6163, 0.6167, 0.9172], ["O", 0.3872, 0.9074, 0.8721], ["O", 0.7235, 0.5583, 0.6852], ["O", 0.2046, 0.3594, 0.8766], ["O", 0.6431, 0.8167, 0.6165], ["O", 0.7076, 0.1992, 0.4719], ["O", 0.3773, 0.84, 0.621], ["O", 0.1647, 0.4008, 0.6025], ["Hf", 0.0713, 0.5654, 0.6037], ["O", 0.9896, 0.0423, 0.8898], ["Nd", 0.3421, 0.8645, 0.5122], ["Hf", 0.8831, 0.3329, 0.824], ["Hf", 0.7432, 0.1616, 0.6008], ["O", 0.4008, 0.3578, 0.5469], ["O", 0.8848, 0.3703, 0.984], ["Hf", 0.6196, 0.7047, 0.6664], ["O", 0.4235, 0.3152, 0.7765], ["O", 0.2795, 0.2758, 0.4726], ["O", 0.1107, 0.605, 0.5456], ["O", 0.1444, 0.8698, 0.5393], ["O", 0.2309, 0.0141, 0.9528], ["O", 0.6955, 0.6513, 0.7781], ["O", 0.6104, 0.1096, 0.5591], ["Hf", 0.2883, 0.521, 0.8882], ["Hf", 0.8357, 0.8667, 0.6233], ["O", 0.4618, 0.5293, 0.9083], ["Nd", 0.4901, 0.2428, 0.4968], ["Nd", 0.4075, 0.1123, 0.9115], ["O", 0.4697, 0.085, 0.6429], ["O", 0.3684, 0.869, 0.4344], ["O", 0.1017, 0.0619, 0.7597], ["O", 0.1904, 0.3648, 0.7768]]}, "structure_after_r2scan": {"lattice_angstrom": [[10.88, 0.0, 0.0], [0.0, 10.88, 0.0], [0.0, 0.0, 31.816]], "sites_fractional": [["Si", 0.025, 0.0125, 0.4292], ["Si", 0.2216, 0.2291, 0.428], ["Si", 0.9776, 0.4762, 0.43], ["Si", 0.2656, 0.7684, 0.4233], ["Si", 0.4701, 0.9853, 0.4274], ["Si", 0.7726, 0.2662, 0.4307], ["Si", 0.5257, 0.5225, 0.4287], ["Si", 0.727, 0.7368, 0.4358], ["Si", 0.1172, 0.372, 0.3855], ["Si", 0.369, 0.1288, 0.3848], ["Si", 0.1247, 0.8774, 0.3827], ["Si", 0.3779, 0.6218, 0.3855], ["Si", 0.6309, 0.3759, 0.387], ["Si", 0.8787, 0.1234, 0.388], ["Si", 0.6249, 0.8775, 0.3894], ["Si", 0.8708, 0.6279, 0.3901], ["Si", 0.9974, 0.2469, 0.3419], ["Si", 0.2511, 0.0007, 0.3407], ["Si", 0.9965, 0.7473, 0.3434], ["Si", 0.2479, 0.4973, 0.3433], ["Si", 0.5016, 0.2524, 0.3434], ["Si", 0.7504, 0.0007, 0.3443], ["Si", 0.5017, 0.7521, 0.3431], ["Si", 0.7516, 0.5033, 0.3431], ["Si", 0.125, 0.125, 0.2992], ["Si", 0.375, 0.375, 0.2992], ["Si", 0.125, 0.625, 0.2992], ["Si", 0.375, 0.875, 0.2992], ["Si", 0.625, 0.125, 0.2992], ["Si", 0.875, 0.375, 0.2992], ["Si", 0.625, 0.625, 0.2992], ["Si", 0.875, 0.875, 0.2992], ["Si", 0.0, 0.0, 0.2565], ["Si", 0.25, 0.25, 0.2565], ["Si", 0.0, 0.5, 0.2565], ["Si", 0.25, 0.75, 0.2565], ["Si", 0.5, 0.0, 0.2565], ["Si", 0.75, 0.25, 0.2565], ["Si", 0.5, 0.5, 0.2565], ["Si", 0.75, 0.75, 0.2565], ["Si", 0.125, 0.375, 0.2137], ["Si", 0.375, 0.125, 0.2137], ["Si", 0.125, 0.875, 0.2137], ["Si", 0.375, 0.625, 0.2137], ["Si", 0.625, 0.375, 0.2137], ["Si", 0.875, 0.125, 0.2137], ["Si", 0.625, 0.875, 0.2137], ["Si", 0.875, 0.625, 0.2137], ["Si", 0.0, 0.25, 0.171], ["Si", 0.25, 0.0, 0.171], ["Si", 0.0, 0.75, 0.171], ["Si", 0.25, 0.5, 0.171], ["Si", 0.5, 0.25, 0.171], ["Si", 0.75, 0.0, 0.171], ["Si", 0.5, 0.75, 0.171], ["Si", 0.75, 0.5, 0.171], ["Si", 0.125, 0.125, 0.1282], ["Si", 0.375, 0.375, 0.1282], ["Si", 0.125, 0.625, 0.1282], ["Si", 0.375, 0.875, 0.1282], ["Si", 0.625, 0.125, 0.1282], ["Si", 0.875, 0.375, 0.1282], ["Si", 0.625, 0.625, 0.1282], ["Si", 0.875, 0.875, 0.1282], ["Si", 0.0046, 0.9994, 0.0847], ["Si", 0.2487, 0.2498, 0.0843], ["Si", 0.0001, 0.502, 0.0844], ["Si", 0.2528, 0.7453, 0.0837], ["Si", 0.4995, 0.0034, 0.0852], ["Si", 0.7522, 0.2457, 0.0853], ["Si", 0.499, 0.5029, 0.0841], ["Si", 0.7509, 0.7466, 0.0847], ["Si", 0.1278, 0.3805, 0.0415], ["Si", 0.3748, 0.1265, 0.0402], ["Si", 0.1279, 0.8715, 0.041], ["Si", 0.3765, 0.6235, 0.0371], ["Si", 0.6234, 0.37, 0.0437], ["Si", 0.883, 0.1275, 0.0416], ["Si", 0.6291, 0.8798, 0.0442], ["Si", 0.8739, 0.6215, 0.039], ["Si", 0.9903, 0.2734, 0.9987], ["Si", 0.2734, 0.976, 0.9987], ["Si", 0.9818, 0.7699, 0.998], ["Si", 0.2633, 0.4789, 0.9933], ["Si", 0.4786, 0.276, 0.9985], ["Si", 0.7761, 0.9803, 0.0021], ["Si", 0.4898, 0.7782, 0.0008], ["Si", 0.7661, 0.4662, 0.0001], ["O", 0.7891, 0.6548, 0.8969], ["Nd", 0.268, 0.7727, 0.7], ["Nd", 0.2658, 0.503, 0.5045], ["O", 0.2033, 0.9836, 0.6947], ["Hf", 0.2942, 0.9339, 0.8141], ["O", 0.9288, 0.7789, 0.8151], ["O", 0.6051, 0.1064, 0.7453], ["O", 0.3933, 0.3388, 0.6784], ["O", 0.1989, 0.5858, 0.7269], ["O", 0.7268, 0.0944, 0.659], ["O", 0.4567, 0.5315, 0.7252], ["O", 0.0459, 0.809, 0.7299], ["O", 0.7552, 0.8167, 0.693], ["Hf", 0.5553, 0.4314, 0.6741], ["Hf", 0.2709, 0.265, 0.8211], ["O", 0.8931, 0.2596, 0.6084], ["Nd", 0.0183, 0.7439, 0.5022], ["O", 0.5591, 0.7435, 0.9564], ["Nd", 0.5714, 0.2547, 0.7994], ["Nd", 0.0942, 0.6573, 0.7929], ["O", 0.9467, 0.2071, 0.6958], ["Nd", 0.7172, 0.1894, 0.9166], ["O", 0.4724, 0.4645, 0.472], ["O", 0.2128, 0.132, 0.8654], ["O", 0.3174, 0.0963, 0.7879], ["O", 0.2156, 0.7263, 0.4698], ["O", 0.8435, 0.0258, 0.7449], ["Hf", 0.0562, 0.2155, 0.8911], ["O", 0.497, 0.7937, 0.7188], ["O", 0.9648, 0.9472, 0.6541], ["Hf", 0.0237, 0.9794, 0.7131], ["Hf", 0.0359, 0.2624, 0.7536], ["Hf", 0.0421, 0.294, 0.6445], ["O", 0.6982, 0.4954, 0.9555], ["O", 0.622, 0.63, 0.4446], ["O", 0.9835, 0.4882, 0.6432], ["O", 0.4979, 0.0357, 0.4755], ["O", 0.6165, 0.3268, 0.6276], ["O", 0.9774, 0.9367, 0.4694], ["Hf", 0.7597, 0.1745, 0.7143], ["Nd", 0.4634, 0.6544, 0.7872], ["Hf", 0.2887, 0.4271, 0.7289], ["O", 0.1295, 0.7134, 0.6451], ["O", 0.1494, 0.1624, 0.6221], ["O", 0.1415, 0.6495, 0.875], ["Nd", 0.9345, 0.6718, 0.6818], ["Nd", 0.667, 0.9011, 0.7566], ["Hf", 0.4664, 0.9604, 0.6083], ["O", 0.4267, 0.2652, 0.8526], ["O", 0.0528, 0.2323, 0.9544], ["O", 0.9018, 0.3357, 0.8937], ["O", 0.2016, 0.5167, 0.9484], ["O", 0.741, 0.2047, 0.8427], ["O", 0.0282, 0.7351, 0.9505], ["O", 0.6632, 0.3405, 0.7191], ["O", 0.9083, 0.5347, 0.8361], ["Nd", 0.1286, 0.8806, 0.9048], ["Nd", 0.9357, 0.998, 0.8201], ["O", 0.7664, 0.7888, 0.4822], ["O", 0.7298, 0.0334, 0.9582], ["Nd", 0.3437, 0.2533, 0.6055], ["O", 0.3858, 0.6672, 0.5376], ["O", 0.1255, 0.8995, 0.8334], ["O", 0.8477, 0.7419, 0.6141], ["O", 0.4904, 0.891, 0.8029], ["Nd", 0.9756, 0.5525, 0.9105], ["O", 0.8586, 0.3179, 0.764], ["Hf", 0.759, 0.4952, 0.7506], ["Nd", 0.6924, 0.0013, 0.5121], ["Nd", 0.3532, 0.1369, 0.712], ["Hf", 0.5581, 0.8905, 0.86], ["O", 0.1267, 0.119, 0.4433], ["O", 0.5845, 0.7033, 0.8591], ["O", 0.1638, 0.2951, 0.7042], ["O", 0.9236, 0.5621, 0.7449], ["O", 0.8786, 0.8759, 0.9908], ["O", 0.5323, 0.228, 0.9534], ["Nd", 0.5599, 0.6761, 0.5686], ["Nd", 0.1555, 0.9469, 0.6106], ["O", 0.3369, 0.0344, 0.5712], ["O", 0.5745, 0.0534, 0.8867], ["O", 0.3248, 0.5345, 0.8227], ["O", 0.6879, 0.4317, 0.8081], ["O", 0.528, 0.589, 0.6361], ["O", 0.0479, 0.538, 0.4693], ["Hf", 0.7843, 0.6906, 0.8339], ["O", 0.7265, 0.8903, 0.8298], ["O", 0.3831, 0.8765, 0.9864], ["O", 0.8739, 0.3724, 0.4454], ["O", 0.2827, 0.7831, 0.7775], ["O", 0.3678, 0.371, 0.9843], ["O", 0.0036, 0.2348, 0.8246], ["O", 0.7778, 0.01, 0.5803], ["O", 0.5369, 0.8795, 0.5498], ["Hf", 0.6066, 0.6139, 0.918], ["O", 0.3639, 0.9126, 0.8737], ["O", 0.7055, 0.5639, 0.6933], ["O", 0.1827, 0.3654, 0.8745], ["O", 0.607, 0.8346, 0.6274], ["O", 0.7051, 0.2004, 0.4705], ["O", 0.3461, 0.8489, 0.6309], ["O", 0.1959, 0.4037, 0.6199], ["Hf", 0.1172, 0.5629, 0.6098], ["O", 0.9801, 0.046, 0.8899], ["Nd", 0.3338, 0.8691, 0.5175], ["Hf", 0.8526, 0.349, 0.8316], ["Hf", 0.7262, 0.1935, 0.6039], ["O", 0.3771, 0.3598, 0.5463], ["O", 0.8785, 0.3721, 0.9842], ["Hf", 0.6027, 0.7154, 0.677], ["O", 0.3846, 0.3065, 0.7661], ["O", 0.2829, 0.2932, 0.4687], ["O", 0.1096, 0.587, 0.5499], ["O", 0.1401, 0.8591, 0.5462], ["O", 0.2303, 0.0165, 0.9512], ["O", 0.6898, 0.6626, 0.7775], ["O", 0.6078, 0.1678, 0.554], ["Hf", 0.2775, 0.5231, 0.8835], ["Hf", 0.7949, 0.903, 0.6314], ["O", 0.4476, 0.5371, 0.9067], ["Nd", 0.4892, 0.2595, 0.4967], ["Nd", 0.3882, 0.121, 0.9086], ["O", 0.4503, 0.0963, 0.6488], ["O", 0.3684, 0.8746, 0.4401], ["O", 0.0715, 0.0878, 0.7634], ["O", 0.1626, 0.3759, 0.7799]]}, "definitions": "The barrier for holes is the channel's valence edge less the insulator's, and that for electrons is the insulator's conduction edge less the channel's. By our own rule, the glass's valence edge passes over one filled level for every 20 anions, which in oxides usually puts it 0.2 to 0.7 eV under the highest, and with nitrogen can put it further. Its conduction edge passes over up to as many empty levels that are spread over fewer than ten atoms.", "run_times": ["r²SCAN and HSE06 on the channel's crystal in our DFT code (8 atoms): 26 s on 16 vCPUs (Intel Xeon).", "melt, quench and vibrations of the glass with PET-MAD, 6 runs (99 atoms): 936 to 2,551 s each on 4 vCPUs (AMD EPYC, Intel Xeon).", "r²SCAN relaxation of the glass in our DFT code, 6 runs (99 atoms): 188 to 785 s each on 16 vCPUs (AMD EPYC, Intel Xeon).", "levels of the glass in our DFT code, once with HSE06 and twice with dielectric-dependent PBE0, 6 runs (99 atoms): 411 to 823 s each on 16 vCPUs (AMD EPYC, Intel Xeon).", "melt and quench of the insulator on the channel with PET-MAD, 10 runs (214 atoms): 956 to 1,427 s each on 16 vCPUs (AMD EPYC).", "r²SCAN relaxation of the stack in our DFT code, 10 runs (214 atoms): 167 to 447 s each on 16 vCPUs (AMD EPYC, Intel Xeon)."]}